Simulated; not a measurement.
{"formula": "YInF6", "space_group": "Fm-3m", "property": "point defect", "of": {"defect": "interstitial H"}, "method": {"name": "r²SCAN supercell at one k-point, searched from several starting structures in PBEsol, relaxed in VASP, given its energies by single points in our DFT code, corrected for its size, and set against HSE06's band edges", "program": "VASP 6.6.1 for the supercells' structures, with our DFT code for their energies, our DFT code for the band edges and the permittivity, and pydefect 0.10.1 for the correction", "known_error": "Hydrogen's levels were 0.07 eV from measured ones on average in eight semiconductors, though in wide gaps it came out deep where a shallow state is also seen; formation energies were 0.5 eV off for Schottky and Frenkel pairs, nearly all in halides, and a like calculation of neutral oxygen vacancies was 0.8 eV off. All those tests but the oxygen vacancies' had VASP's energies for the supercells, and not our DFT code's. The cells weren't relaxed again in our DFT code, which would usually change the energies only slightly."}, "notes": ["Charges from +1 to −1 were calculated, in a supercell of 48 atoms whose images lie 10.4 Å apart. There, at one mean-value k-point, away from Γ, VASP relaxed eight defect structures with PBEsol, and then, with r²SCAN, the best at each charge that the defect held. A relaxation stops, often at its first step in the second functional, once it is predicted to gain under 4 meV more in the first or 8 meV in the second, and that gain is counted. One that runs out of steps may have up to 50 meV left. The size correction (after Kumagai and Oba) uses a static permittivity of 5.5.", "Only its likeliest places were calculated, so a lower one may have been missed. Only the nearest neighbours are listed, so longer bonds may be left out. HSE06 often makes so wide a gap too narrow, by a few tenths of an eV or, in the widest, by over 2 eV, so levels may lie further from one edge or both than is given, and one just inside the true gap may be missed. The edges' error also passes into the formation energies of charged states, and of those with a shallow or localised carrier.", "The remaining notes are on the crystal's structure and ground state.", "The gap of a halide in r²SCAN is typically 25 to 35% too narrow, by our tests."], "caution": "Some of these results are doubtful; see the notes after them.", "values": {"host_band_gap_eV": 8.29, "stable_charges": [1, -1], "transition_levels": [{"charges": "+1/-1", "above_valence_band_eV": 5.92, "below_conduction_band_eV": 2.37}], "formation_energy_with_fermi_level_at_valence_band_top_eV": {"+1": -3.41, "0": 3.14, "-1": 8.43}, "formation_energy_with_fermi_level_in_mid_gap_eV": 0.73, "growth_for_these_energies": {"favours_the_defect": "most", "chemical_potentials_from_elements_at_0_K_eV": {"H": -0.71}, "in_equilibrium_with": ["H₂ gas at 1000 K and 1 bar"]}}, "structure": {"cell": {"a": 8.488}, "sites": [["Y", "4a", 0, 0, 0], ["In", "4b", 0.5, 0.5, 0.5], ["F", "24e", 0.2558, 0, 0]], "relaxed_in": "r²SCAN", "starting_structure": "a calculated one from the Alexandria database"}, "ground_state": {"method": "r²SCAN", "program": "our DFT code", "energy_above_hull_meV_per_atom": 53, "magnetic_order": "none"}, "notes_on_the_results": {"notes": ["Aligned by the mean electrostatic potential, HSE06's valence-band top lies 1.10 eV below r²SCAN's, and its conduction-band bottom 0.31 eV above r²SCAN's, whose gap is 6.89 eV with the supercell's settings. Unless it is said below, a deep level stays put while those edges move, so its depth changes by that edge's shift.", "The formation energies and levels are from single points in our DFT code with r²SCAN, at the same k-point, on the structures that VASP relaxed: the perfect cell's and the defect's at charges of +1, 0 and −1. The elements' energies are our DFT code's too, as the chemical potentials are. The structures, the spins and the orbitals that decide which states count are VASP's. So are r²SCAN's own gap and band edges above.", "The level (+1/−1) takes more than one electron at once (negative U), and there the charge 0 lies 0.63 eV higher.", "At a charge of +1, it has 2 F at 1.10 to 1.23 Å. At a charge of −1, it has 1 In at 1.72 Å, and 3 F atoms have moved 0.7 to 0.8 Å away from it.", "At a charge of −1 at least one starting structure didn't settle, or rearranged the whole cell, and is left out.", "H₂ is taken as no richer than at 1000 K and 1 bar, and all else is at 0 K. Steam and hydrogen's other gaseous compounds are counted only as solids at 0 K, so in a crystal that hydrogen reduces easily the true formation energy is higher. With the Fermi level less than 3.41 eV above the valence-band top its energy is below zero, so it would form until it had pushed the Fermi level back."]}, "run_times": {"this_property": ["Our DFT code, r²SCAN single point (8 atoms, 4×4×4 k-mesh): 7 s on 4 vCPUs (Intel Xeon).", "Our DFT code, HSE06 single point (8 atoms, 3×3×3 k-mesh): 4 s on 16 vCPUs (AMD EPYC).", "Our DFT code, r²SCAN single point with band energies (8 atoms, 5×5×5 k-mesh, bands at 4 k-points): 8 s on 4 vCPUs (Intel Xeon).", "Our DFT code, r²SCAN DFPT Γ-point phonons, permittivity and Born charges with their ground state (8 atoms, 4×4×4 k-mesh, further k-points of its own for the field's response): 26 s on 4 vCPUs (AMD EPYC).", "pydefect, finite-size charge corrections, 8 runs: 2 to 3 s each on 4 vCPUs (Intel Xeon), summing to 20 s.", "Our DFT code, r²SCAN single point, 4 runs (1 k-point): from 12 s (49 atoms, charged cell) to 18 s (49 atoms, spin-polarised) on 4 vCPUs (Intel Xeon), summing to 59 s.", "Its runs, timed or not, include those on the perfect crystal, and any on an element, but not those behind its hull of competing phases."]}}